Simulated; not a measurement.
{"material": "amorphous SiO₂/largely crystalline HfO₂ with an oxide layer of Ho", "family": "dipole layers between amorphous silica and largely crystalline hafnia", "design": {"dopant": "Ho", "codopant": null, "share": 50}, "added_cations_1e14_per_cm2": {"Ho": 7.26}, "method": "Learned potentials made this structure. NEP89 quenched the two films, and PET-MAD relaxed them, and then, with every mass set to 25 u, melted the middle of the stack at 5000 K, held it at 3200 K for 4.5 ps, cooled it to 1400 K in 9 ps and then to 100 K, and relaxed it. r²SCAN in our DFT code at 500 eV (PAW, Γ point, dipole correction) then relaxed it for up to 12 steps, towards 0.12 eV/Å. Atoms tagged 0 stayed where the potentials put them, and those tagged 2 moved as one body. The undoped stacks' and crystalline oxides' values were calculated beforehand in our DFT code, with the same PAW files. A threshold shift is the vacuum step of a blank, which is the same stack with a layer of HfO₂, less this stack's. The learned potential is poor for open 4f shells, so it melted Y in place of Ho, and only the DFT relaxation tells the two apart. There Ho is trivalent, with its 4f electrons held in the core, so their levels are left out of the gap.", "check_against_measurements": "This method missed its check: for six elements, differences between mean shifts were 0.32 V off, where 0.25 was allowed and predicting no change gives 0.44. That supports a large change's direction, and not its size. The other quantities are unchecked. No measured shift was compared for Ho.", "limits": "There is no silicon channel, gate metal or fixed charge, and the layer was put at the interface by hand. The potentials have no explicit long-range electrostatics. PET-MAD's energies favour large dipoles more than r²SCAN's do, so it probably exaggerates differences between layers. The slab's free faces can set its gap. The melt's height is fixed by an assumed volume for each oxide, which the added thickness mostly repeats.", "note": "This is one small glass. Its step scatters from glass to glass by 0.6 to 1.2 V, depending on the layer, so only the mean of many is a prediction. A state's shares are as our DFT code divides it among the atoms, and another division would give other shares.", "caution": "Some of these results are doubtful; see the notes after them.", "zero_of_the_shifts": "The blank only adds HfO₂ to HfO₂, which should shift nothing, yet its vacuum step lies 0.26 ± 0.05 V from that of the stack with no layer, for an unknown cause. So the zero of these shifts is unsure by about that much, and those from the blank were mostly more negative than the measured ones.", "threshold_shift_of_all_cells_V": {"mean": -0.288, "standard_error": 0.065, "cells": 128, "mean_from_the_stack_with_no_layer": -0.023}, "r2SCAN": {"vacuum_step_hafnia_less_silica_eV": -1.237, "slab_gap_eV": 4.319, "highest_filled_state_shares": {"O": 0.95, "Si": 0.03, "Hf": 0.0, "Ho": 0.02}, "lowest_empty_state_shares": {"O": 0.47, "Si": 0.01, "Hf": 0.47, "Ho": 0.06}, "threshold_shift_V": -0.18, "largest_force_left_eV_per_angstrom": 0.116, "dopants": {"Ho": {"effective_coordination_number": 5.55, "oxygen_bond_angstrom": 2.259, "share_of_its_oxygens_on_Si": 0.41, "share_of_its_oxygens_on_Hf": 0.59}}, "Si_O_Si_bridges": 42, "oxygens_on_one_Si": 12, "O_O_bonds": 0}, "structure_from_the_learned_potentials": {"cell_angstrom": [10.5, 10.5, 29.0], "elements": "O O O O O O Si O O O O O Si Si O O Si O O Si O O Si Si O O O Si O Si Si O O O O O Si O O O Si O O Si Si Si O Si Si Si Si Si O O Si Si O O O O O Si O O Si O O O O O O O Hf O Hf Hf O Hf Hf Hf O Hf O O O O O O O Hf Hf O Hf Hf O O O O Hf O O O Hf O O O O Hf O O O O O Hf O O O Hf Hf Hf O Hf O O O Hf Hf O O O O O O O O O O Hf Hf O O O Hf O Ho Ho Ho O O O O Ho O O O O O O O Ho Ho Ho O Ho", "tags": "11011101000011110100001111110101011001101010001011111001111110011000000121112121222212212121211121221121211211122111211112222122112212222121112211111111111111111111", "positions_angstrom": [[8.686, 2.98, 11.267], [4.024, 3.063, 11.988], [5.738, 10.232, 6.155], [8.823, 7.774, 10.92], [5.882, 7.281, 15.934], [4.566, 2.528, 9.436], [6.43, 6.566, 7.383], [0.463, 6.868, 12.029], [1.25, 0.537, 7.268], [0.655, 1.933, 5.148], [3.642, 8.702, 6.593], [6.142, 5.999, 8.905], [5.935, 5.954, 15.025], [4.811, 6.368, 9.825], [10.038, 1.386, 8.96], [4.282, 8.335, 13.53], [0.728, 7.141, 7.784], [2.184, 1.575, 9.44], [9.621, 7.134, 5.238], [8.644, 1.46, 8.122], [10.139, 5.967, 7.542], [3.02, 0.403, 5.475], [4.285, 6.937, 12.814], [8.247, 8.81, 12.064], [7.534, 5.665, 14.856], [6.552, 1.565, 11.364], [7.592, 8.37, 13.455], [1.302, 6.877, 13.386], [0.461, 9.756, 5.042], [5.822, 0.088, 11.514], [0.999, 1.764, 8.305], [3.966, 4.993, 10.05], [2.16, 6.698, 7.132], [0.629, 7.287, 9.423], [6.247, 3.948, 10.799], [4.944, 6.432, 6.669], [1.363, 0.512, 5.652], [7.609, 2.399, 8.974], [9.826, 9.263, 15.097], [7.773, 0.113, 7.896], [3.788, 1.122, 9.404], [8.379, 9.39, 5.726], [1.835, 9.462, 19.596], [7.14, 9.61, 6.783], [4.124, 10.233, 6.533], [3.674, 7.267, 7.304], [5.262, 5.852, 13.563], [10.28, 2.947, 6.133], [10.134, 6.843, 10.657], [8.386, 4.388, 14.386], [0.144, 9.703, 13.748], [7.311, 2.743, 10.513], [0.711, 3.508, 11.765], [0.056, 8.493, 7.189], [9.87, 8.713, 5.736], [4.637, 3.646, 10.605], [9.609, 9.694, 12.474], [9.253, 3.927, 15.714], [2.769, 6.322, 12.962], [9.228, 4.675, 13.08], [9.639, 5.299, 10.5], [9.252, 5.818, 6.185], [8.962, 2.128, 6.671], [4.916, 7.019, 11.293], [9.772, 4.126, 11.623], [9.746, 4.379, 5.542], [3.961, 7.389, 8.899], [6.796, 8.162, 7.446], [7.65, 5.815, 6.591], [4.055, 0.388, 8.026], [0.745, 3.134, 7.448], [4.452, 0.16, 10.57], [5.233, 6.725, 22.427], [1.691, 6.989, 20.334], [7.183, 2.914, 19.868], [5.436, 0.347, 17.718], [5.232, 2.841, 23.901], [6.985, 8.273, 19.702], [3.482, 4.137, 23.531], [3.387, 2.81, 19.769], [1.733, 2.842, 23.903], [6.984, 9.388, 23.528], [10.483, 0.358, 22.142], [6.982, 2.888, 21.946], [5.673, 2.116, 16.298], [5.235, 8.094, 23.898], [5.232, 0.034, 23.953], [8.707, 1.646, 20.302], [3.48, 2.887, 21.946], [8.75, 0.255, 18.403], [3.483, 9.388, 23.528], [5.258, 9.991, 15.992], [6.98, 4.138, 23.53], [0.03, 3.013, 19.786], [5.289, 7.056, 20.251], [3.349, 7.152, 18.342], [3.483, 0.36, 22.139], [8.808, 4.218, 20.213], [8.73, 6.724, 22.429], [10.486, 8.138, 21.942], [0.013, 6.971, 18.302], [1.692, 1.662, 20.175], [10.483, 9.385, 23.53], [7.019, 1.534, 18.396], [3.484, 5.61, 22.141], [5.271, 2.216, 20.304], [8.781, 6.947, 20.31], [1.732, 6.724, 22.426], [10.325, 9.537, 17.949], [10.497, 4.498, 18.243], [1.764, 4.146, 20.082], [8.733, 8.093, 23.9], [8.732, 0.034, 23.958], [8.82, 5.61, 18.775], [3.719, 1.435, 18.165], [8.236, 0.767, 16.332], [10.483, 2.885, 21.948], [0.78, 4.336, 16.008], [0.044, 8.406, 19.77], [1.863, 5.66, 18.754], [7.153, 9.435, 17.915], [5.234, 1.474, 22.428], [3.484, 8.137, 21.944], [1.732, 5.283, 23.954], [5.232, 5.284, 23.955], [7.547, 2.588, 16.504], [1.732, 1.474, 22.43], [8.734, 2.843, 23.903], [7.219, 6.803, 18.333], [2.022, 3.801, 14.637], [8.729, 5.283, 23.957], [6.981, 5.61, 22.141], [2.237, 9.641, 16.39], [6.986, 8.138, 21.943], [1.732, 8.092, 23.897], [6.985, 0.362, 22.14], [1.733, 0.033, 23.956], [3.505, 8.375, 19.876], [10.482, 4.138, 23.532], [3.685, 1.751, 14.491], [1.678, 2.803, 17.036], [7.372, 4.086, 18.101], [8.734, 1.475, 22.431], [10.48, 5.61, 22.143], [0.789, 8.057, 16.291], [3.675, 3.148, 16.266], [5.51, 2.288, 13.505], [5.375, 0.196, 13.059], [1.929, 5.743, 16.77], [7.024, 9.56, 11.206], [10.129, 1.736, 18.259], [1.563, 0.603, 17.901], [0.578, 6.251, 14.694], [3.817, 4.37, 18.519], [8.727, 9.439, 19.988], [1.382, 8.503, 13.8], [7.373, 3.1, 14.397], [5.184, 4.831, 15.955], [5.065, 9.544, 19.347], [2.031, 2.443, 13.02], [7.259, 9.077, 15.453], [5.192, 6.071, 17.85], [1.139, 0.491, 13.699], [3.474, 9.982, 14.568]]}, "structure_after_r2SCAN": {"cell_angstrom": [10.5, 10.5, 29.0], "elements": "O O O O O O Si O O O O O Si Si O O Si O O Si O O Si Si O O O Si O Si Si O O O O O Si O O O Si O O Si Si Si O Si Si Si Si Si O O Si Si O O O O O Si O O Si O O O O O O O Hf O Hf Hf O Hf Hf Hf O Hf O O O O O O O Hf Hf O Hf Hf O O O O Hf O O O Hf O O O O Hf O O O O O Hf O O O Hf Hf Hf O Hf O O O Hf Hf O O O O O O O O O O Hf Hf O O O Hf O Ho Ho Ho O O O O Ho O O O O O O O Ho Ho Ho O Ho", "tags": "11011101000011110100001111110101011001101010001011111001111110011000000121112121222212212121211121221121211211122111211112222122112212222121112211111111111111111111", "positions_angstrom": [[8.864, 3.108, 11.162], [4.235, 3.109, 11.998], [5.738, 10.232, 6.155], [8.898, 7.853, 10.818], [6.332, 7.49, 15.707], [4.6, 2.617, 9.394], [6.43, 6.566, 7.383], [0.536, 7.068, 11.983], [1.25, 0.537, 7.268], [0.655, 1.933, 5.148], [3.642, 8.702, 6.593], [6.142, 5.999, 8.905], [6.311, 6.175, 14.772], [4.848, 6.424, 9.83], [10.041, 1.367, 8.956], [4.421, 8.49, 13.484], [0.728, 7.141, 7.784], [2.223, 1.608, 9.4], [9.621, 7.134, 5.238], [8.644, 1.46, 8.122], [10.139, 5.967, 7.542], [3.02, 0.403, 5.475], [4.403, 7.11, 12.746], [8.376, 8.963, 11.911], [7.869, 5.94, 14.345], [6.725, 1.69, 11.351], [7.737, 8.587, 13.321], [1.431, 7.128, 13.291], [0.461, 9.756, 5.042], [5.965, 0.224, 11.447], [0.999, 1.764, 8.305], [4.03, 5.06, 10.149], [2.16, 6.698, 7.132], [0.724, 7.376, 9.392], [6.37, 4.039, 10.739], [4.944, 6.432, 6.669], [1.363, 0.512, 5.652], [7.645, 2.452, 8.939], [9.974, 9.509, 14.935], [7.773, 0.113, 7.896], [3.83, 1.198, 9.373], [8.379, 9.39, 5.726], [2.322, 9.899, 19.32], [7.14, 9.61, 6.783], [4.124, 10.233, 6.533], [3.674, 7.267, 7.304], [5.385, 6.018, 13.463], [10.28, 2.947, 6.133], [10.23, 6.947, 10.611], [8.752, 4.618, 14.138], [0.276, 9.945, 13.561], [7.458, 2.859, 10.477], [1.005, 3.465, 11.433], [0.056, 8.493, 7.189], [9.87, 8.713, 5.736], [4.762, 3.702, 10.588], [9.748, 9.849, 12.285], [9.527, 4.309, 15.569], [2.875, 6.524, 12.864], [9.795, 4.684, 12.956], [9.839, 5.387, 10.416], [9.252, 5.818, 6.185], [8.962, 2.128, 6.671], [5.014, 7.195, 11.228], [10.084, 4.143, 11.429], [9.746, 4.379, 5.542], [3.961, 7.389, 8.899], [6.796, 8.162, 7.446], [7.65, 5.815, 6.591], [4.055, 0.388, 8.026], [0.745, 3.134, 7.448], [4.568, 0.295, 10.554], [5.715, 7.221, 22.162], [2.193, 7.442, 20.05], [7.621, 3.396, 19.626], [5.887, 0.749, 17.474], [5.714, 3.337, 23.636], [7.447, 8.763, 19.457], [3.964, 4.633, 23.266], [3.82, 3.248, 19.484], [2.215, 3.338, 23.638], [7.466, 9.884, 23.263], [10.965, 0.854, 21.877], [7.464, 3.383, 21.681], [6.028, 2.374, 15.957], [5.717, 8.589, 23.633], [5.714, 0.529, 23.688], [9.165, 2.128, 20.02], [3.963, 3.382, 21.681], [9.197, 0.746, 18.161], [3.965, 9.884, 23.263], [5.643, 10.236, 15.832], [7.462, 4.633, 23.265], [0.507, 3.482, 19.5], [5.795, 7.495, 20.001], [3.934, 7.523, 18.087], [3.965, 0.855, 21.874], [9.274, 4.683, 19.964], [9.213, 7.219, 22.163], [10.968, 8.634, 21.677], [0.449, 7.436, 18.068], [2.139, 2.107, 19.925], [10.965, 9.881, 23.264], [7.423, 2.023, 18.148], [3.966, 6.106, 21.876], [5.718, 2.684, 20.045], [9.257, 7.431, 20.068], [2.214, 7.219, 22.161], [10.76, 10.002, 17.726], [10.885, 4.963, 17.977], [2.218, 4.614, 19.835], [9.215, 8.588, 23.634], [9.214, 0.53, 23.692], [9.267, 6.092, 18.562], [4.172, 1.832, 17.906], [8.663, 1.26, 16.125], [10.966, 3.381, 21.683], [1.093, 4.773, 15.914], [0.501, 8.869, 19.52], [2.449, 6.091, 18.481], [7.599, 9.919, 17.683], [5.716, 1.97, 22.163], [3.966, 8.632, 21.679], [2.214, 5.779, 23.688], [5.714, 5.779, 23.69], [7.871, 3.014, 16.278], [2.215, 1.969, 22.165], [9.216, 3.339, 23.638], [7.733, 7.336, 18.052], [2.262, 3.995, 14.584], [9.211, 5.779, 23.692], [7.463, 6.105, 21.876], [2.565, 9.989, 16.235], [7.468, 8.634, 21.678], [2.214, 8.588, 23.632], [7.467, 0.857, 21.875], [2.216, 0.529, 23.691], [3.988, 8.785, 19.6], [10.964, 4.633, 23.267], [3.902, 1.947, 14.439], [2.202, 3.385, 17.157], [7.678, 4.627, 17.928], [9.217, 1.971, 22.166], [10.962, 6.106, 21.878], [1.075, 8.476, 16.128], [4.03, 3.493, 16.068], [5.784, 2.407, 13.489], [5.596, 0.332, 13.014], [2.328, 6.209, 16.506], [7.149, 9.702, 11.058], [10.604, 2.18, 17.986], [2.012, 1.017, 17.734], [0.727, 6.524, 14.623], [4.304, 4.826, 18.304], [9.183, 9.918, 19.749], [1.52, 8.759, 13.66], [7.71, 3.359, 14.15], [5.719, 5.045, 15.806], [5.541, 9.994, 19.144], [2.23, 2.622, 12.973], [7.607, 9.289, 15.311], [5.788, 6.382, 17.649], [1.19, 0.774, 13.526], [3.866, 10.212, 14.518]]}, "notes_on_the_results": {"known_limit": "Where our DFT code holds a lanthanide's 4f shell in the core, it uses pslibrary's PAW files with an added f projector. That projector was set by agreement with VASP, so a repeat in VASP isn't wholly independent. "}, "run_times": ["melt and quench of 2 cells with the learned potential PET-MAD, 64 runs (164 atoms): 2,412 to 5,199 s each on 4 vCPUs (AMD EPYC, Intel Xeon).", "r²SCAN relaxation in our DFT code, 128 runs (164 atoms): 117 to 1,041 s each on 16 vCPUs (AMD EPYC, Intel Xeon).", "HSE06 single point in our DFT code, 4 runs (164 atoms): 493 to 879 s each on 16 vCPUs (AMD EPYC, Intel Xeon)."]}